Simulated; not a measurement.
{"formula": "AgGa3", "space_group": "Pmm2", "property": "orbital make-up of the electronic states", "method": {"name": "r²SCAN, with Löwdin's projections of the states", "program": "our DFT code", "known_error": "In our tests on 61 crystals, our DFT code and VASP agreed within 0.05 eV on a centre and 1 point on a share nine times in ten, but another choice of orbitals often changes a share by 10 to 60% of itself, and typically moves a centre by 0.1 eV, or by 0.3 for an early metal's d and 0.7 for a metal's p."}, "notes": ["Our DFT code projects the states on free atoms' orbitals, made orthogonal by Löwdin's method, and our own script averages over energy, so counts and shares are approximate.", "A shell's centre is the mean energy of the middle 80% of its filled states, over all its element's atoms, and its marks are the means around their 10% and 90% points. Its count includes its share of the bonds, so a formally empty shell has one too.", "Energies are from the Fermi level, and states are counted down to −12 eV, or −17 for Ga 4s and Ga 4p. A shell may have gaps between its marks, so its centre is a mean and needn't be a level. Weight in a distant band can pull a mark far out, and the centre too.", "Densities of states are of both spins, and are converged to about 5%, except beside narrow peaks and in dips. Those at the Fermi level are averaged over about 0.1 eV, so beside a steep edge they take in its tail.", "The rest of the states lies in shells that aren't named, such as most elements' outer s, or in no orbital, as between the atoms. Most metals' empty p shells aren't projected on, so their neighbours' counts and shares take in part of that weight."], "structure": {"cell": {"a": 2.914, "b": 2.964, "c": 8.279}, "sites": [["Ag", "1a", 0, 0, 0], ["Ga", "1b", 0, 0.5, 0.2733], ["Ga", "1c", 0.5, 0, 0.5043], ["Ga", "1d", 0.5, 0.5, 0.7741]], "relaxed_in": "r²SCAN", "starting_structure": "a calculated one from the Alexandria database"}, "values": {"filled_shells": {"Ag 4d": {"electrons_per_atom": 9.8, "centre_eV": -5.35, "lower_mark_eV": -6.5, "upper_mark_eV": -4.1}, "Ga 4s": {"electrons_per_atom": 1.2, "centre_eV": -5.83, "lower_mark_eV": -10.1, "upper_mark_eV": -1.3}, "Ga 4p": {"electrons_per_atom": 2.0, "centre_eV": -4.1, "lower_mark_eV": -9.0, "upper_mark_eV": -0.7}}, "states_at_the_fermi_level_per_eV_per_atom": 0.28, "mean_states_per_eV_per_atom_in_ranges_from_the_fermi_level": {"−1.5 to 0 eV": 0.33, "−0.3 to 0 eV": 0.27, "0 to 0.3 eV": 0.29, "0 to 1.5 eV": 0.32}, "shares_at_the_fermi_level_percent": {"Ga 4p": 66, "Ga 4s": 21, "Ag 4d": 5, "the rest": 8}, "states_at_the_fermi_level_per_eV_per_atom_of_its_element": {"Ag 4d": 0.056, "Ga 4s": 0.08, "Ga 4p": 0.25}}, "ground_state": {"method": "r²SCAN", "program": "our DFT code", "energy_above_hull_meV_per_atom": 79, "magnetic_order": "none"}, "notes_on_the_results": {"notes": ["Within 1.5 eV of the Fermi level the density of states, per eV and atom and averaged over about 0.1 eV, is highest (0.42) at −1.45 eV. Within 1.5 eV of the Fermi level it is lowest (0.27) at −0.05 eV."]}, "run_times": {"this_property": ["Our DFT code, r²SCAN single point with density of states (4 atoms, 720 k-points, 3,872-point k-mesh for the density of states): 45 s on 4 vCPUs (AMD EPYC)."]}}